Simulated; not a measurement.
{"formula": "Sr2TaN3", "space_group": "C2/c", "property": "point defect", "of": {"defect": "N vacancy", "site": ["N", "8f", 0.1714, 0.3373, 0.3745]}, "method": {"name": "r²SCAN supercell at one k-point, searched from several starting structures in PBEsol, corrected for its size, and set against HSE06's band edges", "program": "VASP 6.6.1, with our DFT code for the band edges and the permittivity, and pydefect 0.10.1 for the correction", "known_error": "Seven anion vacancies' levels were 0.6 eV from measured ones on average; formation energies were 0.5 eV off for Schottky and Frenkel pairs, nearly all in halides, and a like calculation of neutral oxygen vacancies was 0.8 eV off."}, "notes": ["The remaining notes are on the crystal's structure and ground state.", "The gap in r²SCAN is typically 20 to 30% too narrow, by our tests."], "caution": "Some of these results are doubtful; see the notes after them.", "values": {"host_band_gap_eV": 3.51, "stable_charges": [2, 1, 0, -1], "further_charges_may_be_stable": true, "transition_levels": [{"charges": "+2/+1", "above_valence_band_eV": 1.05, "below_conduction_band_eV": 2.46}, {"charges": "+1/0", "above_valence_band_eV": 2.6, "below_conduction_band_eV": 0.92}, {"charges": "0/-1", "above_valence_band_eV": 3.17, "below_conduction_band_eV": 0.35}], "formation_energy_with_fermi_level_at_valence_band_top_eV": {"+3": -2.42, "+2": -2.53, "+1": -1.48, "0": 1.12, "-1": 4.29}, "formation_energy_with_fermi_level_in_mid_gap_eV": 0.28, "growth_for_these_energies": {"favours_the_defect": "most", "chemical_potentials_from_elements_at_0_K_eV": {"N": -2.63}, "in_equilibrium_with": ["elemental Sr", "solid Ta₂N from the Materials Project"]}, "opposite_growth": {"chemical_potentials_from_elements_at_0_K_eV": {"N": -1.03}, "in_equilibrium_with": ["N₂ gas at 1000 K and 1 bar"], "adds_to_formation_energy_eV": 1.6}, "unpaired_electrons": {"+2": 1, "+1": 0, "0": 1, "-1": 0}, "capture_of_a_carrier": {"charge_before": 2, "captures": "electron", "zero_phonon_line_eV": 2.47, "relaxation_energy_eV": 0.48, "mean_phonon_energy_meV": 48, "huang_rhys_factor": 9.9, "classical_barrier_to_nonradiative_capture_eV": 2.07, "emission_peak_if_radiative_eV": 1.99, "emission_width_at_300_K_eV": 0.42}}, "structure": {"cell": {"a": 6.014, "b": 11.276, "c": 12.593, "beta": 92.23}, "sites": [["Sr", "8f", 0.2309, 0.116, 0.4234], ["Sr", "8f", 0.2445, 0.2013, 0.8594], ["Ta", "8f", 0.2347, 0.4982, 0.3364], ["N", "4e", 0, 0.5822, 0.25], ["N", "4e", 0, 0.9999, 0.25], ["N", "8f", 0.1714, 0.3373, 0.3745], ["N", "8f", 0.2117, 0.0934, 0.0411]], "relaxed_in": "r²SCAN", "starting_structure": "a measured one from the Crystallography Open Database"}, "ground_state": {"method": "r²SCAN", "program": "our DFT code", "energy_above_hull_meV_per_atom": 0, "magnetic_order": "none"}, "notes_on_the_results": {"notes": ["Charges from +3 to −1 were calculated, in a supercell of 72 atoms whose images lie 10.6 Å apart. There, at one mean-value k-point, away from Γ, VASP relaxed eleven defect structures with PBEsol, and then, with r²SCAN, the best at each charge that the defect held. A relaxation stops, often at its first step in the second functional, once it is predicted to gain under 4 meV more in the first or 8 meV in the second, and that gain is counted. One that runs out of steps may have up to 50 meV left. The size correction (after Kumagai and Oba) uses a static permittivity of 12.4 to 15.8 by axis. Of three sites it is on the one that is lowest at a charge of +3, by 1.41 and 1.52 eV in PBEsol. Its other charges were started only there, and on another site its levels may differ. Of the four sites that N has, only three were calculated.", "Aligned by the mean electrostatic potential, HSE06's valence-band top lies 0.46 eV below r²SCAN's, and its conduction-band bottom 0.17 eV above r²SCAN's, whose gap is 2.88 eV with the supercell's settings. These values leave out spin–orbit coupling, which hardly changes the ground state's gap. Unless it is said below, a deep level stays put while those edges move, so its depth changes by that edge's shift.", "At a charge of +2, with one unpaired electron and 65% of the atoms' spin on one Ta, its nearest Ta (at first 1.92 Å away) moves by under 0.05 Å on average. At a charge of +1, its nearest Ta (at first 1.92 Å away) moves about 0.05 Å outwards. At a charge of 0, with one unpaired electron and 41% of the atoms' spin on one Ta, its nearest Ta (at first 1.92 Å away) moves about 0.05 Å outwards. At a charge of −1, its nearest Ta (at first 1.92 Å away) moves about 0.05 Å outwards.", "At a charge of +2 the defect can capture an electron from the conduction-band bottom, which frees 2.47 eV. The atoms then move, by 2.9 amu^½ Å in mass-weighted distance, and give 0.48 eV to phonons, so the emission peaks at 1.99 eV. Of that relaxation, 0.21 eV is the correction for the cell's size, mostly for the ions' polarisation beyond it. The motion and its forces are only those within the cell. By the forces that set off that motion, the phonons' mean energy is 48 meV, and so the Huang–Rhys factor is 9.9. That makes the band 0.36 eV wide at half its height in the cold, and 0.42 eV at 300 K. The two states' parabolas cross 2.1 eV up, which is the classical barrier to capture without light. Any error in HSE06's gap passes into these energies. Stiff modes rule the phonons' mean energy, so the Huang–Rhys factor is a lower bound. The electron is taken from its band's edge, though by this method it first traps itself in this crystal, by perhaps 0.22 eV, which would lower the zero-phonon line by as much. In our tests in GaN, this method's emission peaks were 0.15 to 0.9 eV too low.", "A separate search, for the crystal's doping limits, found this defect lower, with a formation energy at the valence-band top of 3.88 eV at a charge of −1, 7.07 eV at −2 and 10.79 eV at −3, though perhaps on another site. So a stable charge or a level may be missing or wrong here.", "N₂ is taken as no richer than at 1000 K and 1 bar, and all else is at 0 K. With the Fermi level less than 1.48 eV above the valence-band top its energy is below zero, so it would form until it had pushed the Fermi level back.", "By this method, the last electron at a charge of −1 is bound hardly more deeply, if at all, than one that traps itself in the perfect crystal, which gains perhaps 0.22 eV with its self-interaction avoided. So it may belong or pass to the host, and that charge may not be stable. HSE06 often makes so wide a gap too narrow, by a few tenths of an eV or, in the widest, by over 2 eV, so levels may lie further from one edge or both than is given, and one just inside the true gap may be missed. The edges' error also passes into the formation energies of charged states, and of those with a shallow or localised carrier.", "The remaining notes are on the crystal's structure and ground state.", "An estimate puts this formula's other structure higher. It rests on a stored DFT result in our DFT code's r²SCAN+rVV10, shifted by a fit to the scale of our DFT code's r²SCAN. Only the shift depends on a structure that a learned potential relaxed."]}, "run_times": {"this_property": ["Our DFT code, r²SCAN single point (24 atoms, 24 k-points): 18 s on 4 vCPUs (AMD EPYC).", "Our DFT code, HSE06 single point with band energies (24 atoms, 24 k-points, bands at 6 k-points): 3.8 min on 16 vCPUs (AMD EPYC).", "Our DFT code, r²SCAN single point with band energies (24 atoms, 50 k-points, bands at 4 k-points): 10 s on 16 vCPUs (AMD EPYC).", "Our DFT code, r²SCAN DFPT Γ-point phonons, permittivity and Born charges with their ground state (24 atoms, 40 k-points, further k-points of its own for the field's response): 67 s on 16 vCPUs (AMD EPYC).", "pydefect, finite-size charge corrections, 14 runs: 2 to 3 s each on 4 vCPUs (AMD EPYC), summing to 36 s.", "Its runs, timed or not, include those on the perfect crystal, and any on an element, but not those behind its hull of competing phases."]}}